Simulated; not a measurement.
{"formula": "K3BiTa2O9", "space_group": "P-3m1", "property": "spin–orbit splittings at the band edges", "method": {"name": "r²SCAN with spin–orbit coupling", "program": "dft", "known_error": "In our tests on 11 semiconductors with no atom heavier than tellurium, r²SCAN's split-off energies were typically 5% under the measured ones (in Carrier and Wei, arXiv:cond-mat/0403409), while its gaps are usually too narrow, and its spin splittings have had only one test against measurement (Sakano et al., arXiv:1205.3005)."}, "notes": ["The bands, and so the gap, were made self-consistent with spin–orbit coupling, with no atom moved.", "The crystal has an inversion, which with time reversal keeps every level twofold, so no band's spins are split.", "The remaining notes are on the crystal's structure and ground state.", "The gap in r²SCAN is typically 20 to 30% too narrow, by our tests."], "structure": {"cell": {"a": 5.716, "c": 7.007}, "sites": [["K", "1a", 0, 0, 0], ["K", "2d", "1/3", "2/3", 0.3346], ["Bi", "1b", 0, 0, 0.5], ["Ta", "2d", "1/3", "2/3", 0.8386], ["O", "3e", 0.5, 0, 0], ["O", "6i", 0.171, 0.829, 0.674]], "relaxed_in": "r²SCAN", "starting_structure": "a calculated one from the Alexandria database"}, "values": {"r²SCAN_gap_without_the_coupling_eV": 1.94, "r²SCAN_gap_with_the_coupling_eV": 1.97, "valence_top_at": "A", "conduction_bottom_at": "K", "valence_spin_splitting_meV": 0, "valence_spin_splitting_coefficient_α_eV_Å": 0, "conduction_spin_splitting_meV": 0, "conduction_spin_splitting_coefficient_α_eV_Å": 0}, "ground_state": {"method": "r²SCAN", "program": "dft", "energy_above_hull_meV_per_atom": 22, "magnetic_order": "none"}, "notes_on_the_results": {"notes": ["Without the coupling, the valence edge at A has three levels within 1.0 meV. With it, the second pair of levels there lies under 1 meV lower than the first, and the third 19 meV lower. The closest fit to one threefold level has a split-off energy of 19 meV. That doesn't count as a value, since unrelated levels can fit so small an energy by chance.", "Without the coupling, the conduction edge isn't a threefold level that lies clear of the other bands, so it gets no split-off energy."]}, "run_times": {"this_property": ["r²SCAN+SOC single point with band energies (15 atoms, 4×4×4 k-mesh, with a search for the band edges over many further k-points): 11 s on 16 vCPUs (Intel Xeon)."]}}